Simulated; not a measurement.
{"formula": "SrMgAuGa2", "space_group": "Imm2", "property": "plasma frequency and Fermi velocity", "method": {"name": "r²SCAN", "program": "The DFT code and BoltzTraP2 26.3.1", "known_error": "In our tests on 28 metals, its plasma frequencies missed the measured ones by 13% in the median and were mostly too high, most of all in the magnets Fe and FeSn, at 1.7 and 2.6 times the measured."}, "notes": ["BoltzTraP2 interpolated the bands from 322 irreducible k-points. The sums over the Fermi surface are at 300 K, without spin–orbit coupling. The plasma frequency is Drude's, unscreened. All electrons are taken to have one mean free path λ, which isn't calculated. Correlations that make electrons heavier are left out."], "values": {"plasma_frequency_eV": 5.04, "rms_fermi_velocity_1e5_m_per_s": 7.32, "resistivity_times_mean_free_path_1e-16_ohm_m2": 15.0, "lowest_plasma_frequency_eV": 4.51, "highest_plasma_frequency_eV": 5.7, "resistivity_times_mean_free_path_along_best_axis_1e-16_ohm_m2": 13.7, "resistivity_times_mean_free_path_along_worst_axis_1e-16_ohm_m2": 16.0}, "structure": {"cell": {"a": 4.322, "b": 4.459, "c": 11.459}, "sites": [["Sr", "2a", 0, 0, 0], ["Mg", "2b", 0, 0.5, 0.25], ["Au", "2a", 0, 0, 0.6126], ["Ga", "2a", 0, 0, 0.3865], ["Ga", "2b", 0, 0.5, 0.7527]], "relaxed_in": "r²SCAN", "starting_structure": "a calculated one from the Alexandria database"}, "ground_state": {"method": "r²SCAN", "program": "dft", "energy_above_hull_meV_per_atom": 27, "magnetic_order": "none"}, "notes_on_the_results": {"notes": ["The plasma frequency is 5.70 eV along c, 4.85 along b and 4.51 along a, with a root mean square of 5.04. On their own k-mesh, these sums have 0.40 states per eV and atom at the Fermi level.", "The resistivity times λ is 13.7 × 10⁻¹⁶ Ω m² along c, 15.4 along b and 16.0 along a, with a harmonic mean of 15.0."]}, "run_times": {"this_property": ["r²SCAN single point with band energies, 3 runs (5 atoms, 400 k-points): from 21 s (bands at 143 k-points) to 37 s (bands at 322 k-points) on 4 vCPUs (AMD EPYC), summing to 89 s.", "BoltzTraP2, band interpolation and Boltzmann transport, 2 runs (5 atoms, 4 bands): 9 s (143 irreducible k-points) and 10 s (322 irreducible k-points) on 4 vCPUs (Intel Xeon).", "Together these used 7.2 vCPU-minutes."]}}